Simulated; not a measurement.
{"formula": "NdMnSbO", "space_group": "P4/nmm", "property": "electric field gradients and quadrupole couplings", "method": {"name": "r²SCAN", "program": "our DFT code", "known_error": "In our tests on 74 crystals, none a known magnet or with a U, 83 quadrupole couplings lay typically 10% from the measured ones, but small ones can be far off, and in four salts with nearly degenerate d orbitals Fe's Mössbauer splittings were mostly 1.6 to 3 times too large."}, "notes": ["The gradients are for atoms at rest. Vzz is the tensor's principal value of largest size. A coupling is the size of eQVzz/h, for the isotope's tabulated quadrupole moment Q (Stone, IAEA, INDC(NDS)-0833, 2021).", "Spin–orbit coupling is left out, which can move the gradients at and beside Sb. In our tests it moved some heavy elements' by next to nothing, and Bi's in Bi₂Se₃ by over half.", "The gradients are those of the magnetic state, whose order, uneven filling of the orbitals or slight distortion can give a site a gradient or an asymmetry that the structure's symmetry forbids. Where it makes a site's atoms differ, the largest is given. An NQR line leaves out the hyperfine field of that order, which would split it.", "Any hyperfine field from the 4f moments of Nd is left out.", "The remaining notes are on the crystal's structure and ground state.", "Nd is calculated as trivalent, with its 4f electrons held in the core, so their moment and levels are left out. Its PAW file is pslibrary's, regenerated with an added f projector that was set by agreement with VASP.", "The ground state's values with spin–orbit coupling are our DFT code's without it, plus the changes that VASP finds in r²SCAN, since our DFT code can't add it with our PAW files that hold 4f electrons in the core.", "r²SCAN can choose the wrong magnetic order, or give one to a crystal that really has none."], "caution": "The crystal's structure or ground state is in some doubt; see the notes after the results.", "values": {"sites": {"Nd": {"Vzz_1e21_V_per_m2": null}, "Mn": {"Vzz_1e21_V_per_m2": 1.26, "asymmetry": 0.0, "isotope": "55Mn", "quadrupole_coupling_size_MHz": 10.0, "highest_NQR_line_MHz": 3.01}, "Sb": {"Vzz_1e21_V_per_m2": -3.57, "asymmetry": 0.0, "Vzz_axis": "along c", "isotope": "121Sb", "quadrupole_coupling_size_MHz": 46.8, "highest_NQR_line_MHz": 14.0}, "O": {"Vzz_1e21_V_per_m2": 0.053, "asymmetry": 0.0, "isotope": "17O", "quadrupole_coupling_size_MHz": 0.033, "highest_NQR_line_MHz": 0.01}}}, "structure": {"origin_choice": 2, "cell": {"a": 4.184, "c": 9.563}, "sites": [["Nd", "2c", 0.25, 0.25, 0.3837], ["Mn", "2a", 0.75, 0.25, 0], ["Sb", "2c", 0.25, 0.25, 0.8185], ["O", "2b", 0.75, 0.25, 0.5]], "relaxed_in": "r²SCAN", "starting_structure": "a calculated one from the Materials Project"}, "ground_state": {"method": "r²SCAN", "program": "our DFT code", "energy_above_hull_meV_per_atom": 0, "magnetic_order_without_4f_moments": "antiferromagnetic"}, "notes_on_the_results": {"notes": ["In 10²¹ V/m², Vzz comes out as +13.4 (asymmetry 0.00) at Nd. That isn't given as a value, since the 4f electrons are frozen as a round shell, which leaves out their own gradient.", "By Löwdin's projections, Sb's p orbital along the axis of Vzz holds 1.44 electrons, and the two across it 1.42 each on average. These counts move charge from anions to cations, so they compare only between sites with like neighbours, and to about 0.03 electron. In our tests an imbalance of under 0.2 electron followed the gradient poorly.", "The remaining notes are on the crystal's structure and ground state.", "Without a U, the gap in r²SCAN of a compound with moments on an open d shell can be several times too narrow."]}, "run_times": {"this_property": ["Our DFT code, r²SCAN single point with electric field gradients (8 atoms, 256 k-points, spin-polarised): 36 s on 4 vCPUs (AMD EPYC).", "Our DFT code, r²SCAN single point (8 atoms, 256 k-points, spin-polarised): 43 s on 4 vCPUs (AMD EPYC).", "Together these used 5.3 vCPU-minutes."]}}